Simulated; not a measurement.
{"formula": "CaGe2O5", "space_group": "C2/c", "property": "Seebeck coefficient against doping and temperature", "of": {"carriers": "holes"}, "method": {"name": "Boltzmann equation at a constant relaxation time, on r²SCAN's bands with spin–orbit coupling", "program": "The DFT code and BoltzTraP2 26.3.1"}, "notes": ["BoltzTraP2 interpolated the bands from 242 k-points that symmetry leaves distinct, and misses further points near the edges by about 1 meV.", "Each mass is that of one parabolic band with as many holes and the same conductivity or Seebeck coefficient.", "The values without an axis are for grains of all orientations side by side. In so low a symmetry the axes are the conductivity's principal ones, which are found anew at each doping and temperature.", "While one sign of carrier conducts, the coefficient depends on how the relaxation time changes with energy, and not on its length. The second set of values has scattering in proportion to the density of states, which in doped crystals missed measurements by more, nearly always falling short, and sometimes had the wrong sign.", "Doping only moves the Fermi level in the static crystal's bands, which is crude at 10²¹ per cm³. Phonon drag and polarons are left out, and whether the crystal can be so doped or so heated isn't calculated.", "The remaining notes are on the crystal's structure and ground state.", "A measured crystal that otherwise matches it is reported with a distortion to a lower symmetry, which the calculated one lacks.", "The gap in r²SCAN is typically 20 to 30% too narrow, by our tests."], "caution": "Some of these results are doubtful; see the notes after them.", "structure": {"cell": {"a": 6.558, "b": 8.786, "c": 6.887, "beta": 113.21}, "sites": [["Ca", "4e", 0, 0.3291, 0.25], ["Ge", "4a", 0, 0, 0], ["Ge", "4e", 0, 0.685, 0.25], ["O", "4e", 0, 0.0689, 0.25], ["O", "8f", 0.1055, 0.202, 0.6017], ["O", "8f", 0.1934, 0.44, 0.9267]], "relaxed_in": "r²SCAN", "starting_structure": "a calculated one from the Materials Project"}, "values": {"net_doping_per_cm3": [1e+18, 1e+19, 1e+20, 1e+21], "seebeck_coefficient_microvolt_per_K": {"300 K": [714, 516, 319, 136], "600 K": [783, 585, 386, 191], "900 K": [814, 616, 417, 219]}, "seebeck_coefficient_with_scattering_by_density_of_states_microvolt_per_K": {"300 K": [661, 463, 269, 98], "600 K": [750, 552, 354, 166], "900 K": [793, 595, 397, 202]}, "seebeck_coefficient_by_axis_microvolt_per_K": {"best conducting": {"300 K": [703, 504, 308, 124], "600 K": [774, 576, 378, 184], "900 K": [812, 613, 415, 218]}, "second": {"300 K": [747, 549, 352, 165], "600 K": [807, 608, 410, 210], "900 K": [826, 627, 429, 228]}, "third": {"300 K": [701, 503, 305, 117], "600 K": [757, 558, 360, 161], "900 K": [783, 585, 386, 186]}}, "conductivity_over_relaxation_time_1e18_per_ohm_m_s": {"300 K": [0.0086, 0.086, 0.86, 7.8], "600 K": [0.0069, 0.069, 0.68, 6.4], "900 K": [0.0056, 0.056, 0.56, 5.3]}, "conductivity_over_relaxation_time_by_axis_1e18_per_ohm_m_s": {"best conducting": {"300 K": [0.015, 0.15, 1.5, 13], "600 K": [0.011, 0.11, 1.1, 10], "900 K": [0.0089, 0.089, 0.89, 8.3]}, "second": {"300 K": [0.0068, 0.068, 0.69, 7.3], "600 K": [0.0069, 0.069, 0.69, 6.9], "900 K": [0.0062, 0.062, 0.62, 6.0]}, "third": {"300 K": [0.0038, 0.038, 0.37, 3.2], "600 K": [0.0026, 0.026, 0.25, 2.2], "900 K": [0.0018, 0.018, 0.18, 1.6]}}, "fermi_level_below_the_valence_band_top_eV": {"300 K": [-0.15, -0.09, -0.03, 0.05], "600 K": [-0.36, -0.24, -0.12, 0.01], "900 K": [-0.59, -0.41, -0.23, -0.04]}, "conductivity_mass_in_electron_masses": {"300 K": [3.3, 3.3, 3.3, 3.6], "600 K": [4.1, 4.1, 4.1, 4.4], "900 K": [5.0, 5.0, 5.0, 5.3]}, "seebeck_mass_in_electron_masses": {"300 K": [5.5, 5.5, 5.5, 5.3], "600 K": [4.7, 4.7, 4.7, 4.4], "900 K": [4.0, 4.0, 4.0, 3.8]}, "highest_power_factor_over_relaxation_time_1e10_W_per_m_K2_s": {"300 K": 15, "600 K": 23, "900 K": 25}, "doping_at_that_power_factor_per_cm3": {"300 K": 7e+20, "600 K": 1e+21, "900 K": 1e+21}, "seebeck_coefficient_at_that_power_factor_microvolt_per_K": {"300 K": 161, "600 K": 191, "900 K": 219}, "gap_of_these_bands_eV": 3.47}, "ground_state": {"method": "r²SCAN", "program": "dft", "energy_above_hull_meV_per_atom": 0, "magnetic_order": "none"}, "notes_on_the_results": {"notes": ["The bands have a gap of 3.47 eV, against a gap of 3.47 eV without spin–orbit coupling.", "Within 0.3 eV of their top, the valence bands have maxima at a point near k = (0.31, 0, −0.2) (2 valleys). Here k is in the reciprocal axes of the conventional cell. Valleys with a barrier of under 15 meV between them count as one.", "The highest power factor is sought among the dopings of 10¹⁷ to 10²¹ per cm³ that give the coefficient the carriers' own sign, and leave the Fermi level within 0.5 eV of the gap. At 600 and 900 K it is still rising at one of those limits."], "on_the_method": {"known_error": "In our only tests with gaps over 1 eV in r²SCAN, on three oxides and TiCoSb, whose gaps reach 2.2 eV, it fell short of all 14 measured coefficients, typically by a third."}}, "run_times": {"this_property": ["r²SCAN+SOC single point with band energies, 3 runs (16 atoms, 48 k-points): from 17 s (bands at 40 k-points) to 49 s (bands at 162 k-points) on 16 vCPUs (AMD EPYC), summing to 88 s.", "BoltzTraP2, band interpolation and Boltzmann transport (16 atoms, 8 bands, 242 irreducible k-points): 6 s on 4 vCPUs (AMD EPYC).", "BoltzTraP2, band interpolation and search for valleys (16 atoms, 8 bands, 242 irreducible k-points): 3 s on 4 vCPUs (AMD EPYC).", "Together these used 24 vCPU-minutes."]}}